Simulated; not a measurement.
{"formula": "Y6RhSe5", "space_group": "C2/m", "property": "relaxed structure and formation energy", "method": {"name": "r²SCAN", "program": "dft", "known_error": "On compounds other than oxides and halides in our tests, it missed measured formation enthalpies by 0.06 eV per atom and volumes by 1.6% on average. Its competing phases and elements may have used any of our builds. Put on one zero, their energies agreed within 0.13 meV per atom in nine of ten, but about one magnetic run in fifty ended in another state."}, "notes": ["A learned potential took the relaxation's first steps, and DFT finished it. No distortion of lower symmetry was looked for, except any that an order of spins or orbitals brings, so the crystal may be unstable against one.", "The hull is built from a list of measured and predicted phases of these elements, in the same method. Most of those were relaxed by a learned potential and then loosely by DFT, which in a few left the potential's cell as it was.", "In our tests the cohesive energies of 22 transition metals missed by 0.4 eV per atom on average, and a compound carries its elements' errors in proportion.", "The states at the Fermi level are averaged over about 0.1 eV.", "A label such as Y1 counts that element's sites, in the structure's order.", "The formation energy is relative to hcp Y (ferromagnetic in r²SCAN, unlike the real metal; the moments lower that metal by about 40 meV per Y atom), fcc Rh and trigonal Se.", "Our list of phases has no other structure of this formula, so none was compared."], "caution": "Some of these results are doubtful; see the notes after them.", "structure": {"cell": {"a": 7.119, "b": 12.319, "c": 7.084, "beta": 109.66}, "sites": [["Y", "4i", 0.2343, 0, 0.7595], ["Y", "8j", 0.2341, 0.1569, 0.2348], ["Rh", "2a", 0, 0, 0], ["Se", "2d", 0, 0.5, 0.5], ["Se", "4g", 0, 0.3346, 0], ["Se", "4h", 0, 0.1759, 0.5]], "relaxed_in": "r²SCAN", "before_relaxation": {"source": "a calculated one from the Alexandria database", "space_group": "C2/m", "cell": {"a": 7.132, "b": 12.338, "c": 7.094, "beta": 109.67}, "sites": [["Y", "4i", 0.2367, 0, 0.7572], ["Y", "8j", 0.2366, 0.1589, 0.2369], ["Rh", "2a", 0, 0, 0], ["Se", "2d", 0, 0.5, 0.5], ["Se", "4g", 0, 0.3346, 0], ["Se", "4h", 0, 0.1752, 0.5]]}}, "values": {"formation_energy_eV_per_atom": -1.855, "energy_above_hull_meV_per_atom": 0, "cohesive_energy_eV_per_atom": 5.42, "band_gap_eV": 0.0, "states_at_fermi_level_per_eV_per_atom": 0.57, "unenhanced_sommerfeld_coefficient_mJ_per_K2_per_mol_of_atoms": 1.34, "density_g_per_cm3": 5.85, "volume_Å3_per_atom": 24.38, "magnetic_order": "ferromagnetic", "kind_of_order_is_decided_in_this_method": false, "net_moment_μB_per_formula_unit": 0.56, "dimensions_of_bonding": 3, "is_polar": false, "nearest_neighbours_Å": {"Y–Rh": 2.72, "Y–Se": 2.91}, "neighbours": {"Y1": "1 Rh at 2.76 Å and 5 Se (2 at 2.91, 2 at 2.97 and 1 at 3.05 Å)", "Y2": "1 Rh at 2.72 Å and 5 Se (4 at 2.91 and 1 at 2.99 Å)", "Rh": "6 Y (4 at 2.72 and 2 at 2.76 Å) [octahedron]", "Se1": "6 Y (4 at 2.91 and 2 at 3.05 Å)", "Se2": "6 Y at 2.91 Å", "Se3": "6 Y (2 at 2.91, 2 at 2.97 and 2 at 2.99 Å)"}, "shortest_distances_of_other_pairs_Å": {"Y–Y": 3.84}, "lowest_mixture_of_other_formulas": [{"formula": "YSe", "space_group": "P6_3/mmc", "share_of_atoms": 0.833, "formation_energy_eV_per_atom": -2.01, "structure_is_from": "OQMD"}, {"formula": "YRh", "space_group": "Pm-3m", "share_of_atoms": 0.167, "formation_energy_eV_per_atom": -0.874, "structure_is_from": "the Materials Project"}], "energy_above_that_mixture_meV_per_atom": -34}, "notes_on_the_results": {"notes": ["Through its 5 Se, each Y shares edges with 8 Y, and corners with 9 Y (Y–Se–Y 82 to 180°). That count leaves out Rh.", "The YSe in the mixture lies 3 meV per atom below a measured form, which is in space group Fm-3m (COD 1538958).", "The relaxed crystal is itself among the listed phases, one from Alexandria.", "The magnetic order is undecided, since a rougher run with opposed spins, which are slight within the atomic spheres, ended near or below parallel spins and wasn't followed up. DFT often gives a metal weak moments that the real one lacks, so this one's may not be real."]}, "run_times": {"relaxation_and_ground_state": ["The learned potential PET-MAD, first guess at the structure, which DFT may not use (12 atoms): 13 s on 4 vCPUs (AMD EPYC).", "r²SCAN single point, 2 runs (12 atoms): 16 s (5×5×5 k-mesh, light settings) and 26 s (32 k-points, spin-polarised) on 4 vCPUs (AMD EPYC).", "r²SCAN single point, 10 runs (spin-polarised): from 11 s (12 atoms, 5×5×5 k-mesh, light settings) to 39 s (12 atoms, 288 k-points) on 16 vCPUs (AMD EPYC), summing to 3.6 min.", "r²SCAN relaxation, 2 runs (12 atoms, spin-polarised): 43 s (135 k-points, 5 steps) and 78 s (288 k-points, 4 steps) on 16 vCPUs (AMD EPYC).", "r²SCAN single point with band energies (12 atoms, 288 k-points, bands at 260 k-points, spin-polarised): 83 s on 16 vCPUs (AMD EPYC).", "Together these used 1.9 vCPU-hours."]}}